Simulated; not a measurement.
{"formula": "Ag2SnGeS4", "space_group": "Ama2", "property": "effective masses", "method": {"name": "r²SCAN without spin–orbit coupling or phonons, as the bare bands' conductivity masses, averaged over each edge's carriers at 300 K", "program": "The DFT code and BoltzTraP2 26.3.1", "known_error": "In our tests against HSE06 with spin–orbit coupling, r²SCAN's mean masses were 8% off for the electrons of 12 semiconductors and 13% off for the holes of nine, which were mostly too light."}, "notes": ["A carrier's mass is the harmonic mean over directions.", "The distance to the next band is the least at one k-point, among the states within 0.1 eV of the edge.", "Spin–orbit coupling on its heavy atoms can change the masses markedly.", "Coordinates of k are in the reciprocal axes of the conventional cell.", "The remaining notes are on the crystal's structure and ground state.", "r²SCAN puts Cu's and Ag's filled d levels too high, so such a compound's gap is typically 0.6 to 1.1 eV too narrow, and can close."], "values": {"electron_mass_mₑ": 0.54, "electron_masses_by_direction_mₑ": {"along a": 0.24, "along b": 1.2, "along c": 2.0}, "electron_density_of_states_mass_mₑ": 1.4, "effective_density_of_conduction_states_at_300_K_per_cm3": 4.2e+19, "conduction_bottom_at": "near k = (0, 0, 0.58)", "distance_to_the_next_conduction_band_eV": 0.23, "hole_mass_mₑ": 0.93, "hole_masses_by_direction_mₑ": {"along a": 0.68, "along c": 0.73, "along b": 2.6}, "hole_density_of_states_mass_mₑ": 2.2, "effective_density_of_valence_states_at_300_K_per_cm3": 8.1e+19, "valence_top_at": "near k = (0, 0, 0.67)", "distance_to_the_next_valence_band_eV": 0.13}, "structure": {"cell": {"a": 10.062, "b": 10.316, "c": 7.076}, "sites": [["Ag", "8c", 0.0923, 0.1215, 0], ["Sn", "4a", 0, 0, 0.4885], ["Ge", "4b", 0.25, 0.3051, 0.4172], ["S", "4b", 0.25, 0.1204, 0.5774], ["S", "4b", 0.25, 0.4626, 0.6288], ["S", "8c", 0.0644, 0.312, 0.2408]], "relaxed_in": "r²SCAN", "starting_structure": "a calculated one from the Open Quantum Materials Database"}, "ground_state": {"method": "r²SCAN", "program": "dft", "energy_above_hull_meV_per_atom": 15, "magnetic_order": "none"}, "run_times": {"this_property": ["r²SCAN single point with band energies, 2 runs (16 atoms, 32 k-points): 16 s (bands at 2 k-points) and 24 s (bands at 32 k-points) on 4 vCPUs (AMD EPYC).", "r²SCAN single point with band energies, 5 runs (16 atoms, 32 k-points): from 29 s (bands at 250 k-points) to 74 s (bands at 320 k-points) on 16 vCPUs, summing to 3.8 min.", "BoltzTraP2, band interpolation and Boltzmann transport (16 atoms, 6 bands, 698 irreducible k-points): 13 s on 4 vCPUs (Intel Xeon).", "Together these used 64 vCPU-minutes."]}}